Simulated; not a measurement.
{"formula": "Ba2MgGa4Ge3", "space_group": "P-4m2", "property": "plasma frequency and Fermi velocity", "method": {"name": "r²SCAN", "program": "The DFT code and BoltzTraP2 26.3.1", "known_error": "In our tests on 28 metals, its plasma frequencies missed the measured ones by 13% in the median and were mostly too high, most of all in the magnets Fe and FeSn, at 1.7 and 2.6 times the measured."}, "notes": ["BoltzTraP2 interpolated the bands from 594 irreducible k-points. The sums over the Fermi surface are at 300 K, without spin–orbit coupling. The plasma frequency is Drude's, unscreened. All electrons are taken to have one mean free path λ, which isn't calculated. Correlations that make electrons heavier are left out."], "structure": {"cell": {"a": 4.733, "c": 10.492}, "sites": [["Ba", "2g", 0, 0.5, 0.2548], ["Mg", "1a", 0, 0, 0], ["Ga", "1c", 0.5, 0.5, 0.5], ["Ga", "1d", 0, 0, 0.5], ["Ga", "2g", 0, 0.5, 0.8672], ["Ge", "1b", 0.5, 0.5, 0], ["Ge", "2g", 0, 0.5, 0.6189]], "relaxed_in": "r²SCAN", "starting_structure": "a calculated one from the Alexandria database"}, "values": {"plasma_frequency_eV": 4.2, "rms_fermi_velocity_1e5_m_per_s": 6.91, "resistivity_times_mean_free_path_1e-16_ohm_m2": 20.9, "lowest_plasma_frequency_eV": 1.38, "highest_plasma_frequency_eV": 5.05, "resistivity_times_mean_free_path_along_best_axis_1e-16_ohm_m2": 14.7, "resistivity_times_mean_free_path_along_worst_axis_1e-16_ohm_m2": 134}, "ground_state": {"method": "r²SCAN", "program": "dft", "energy_above_hull_meV_per_atom": 122, "magnetic_order": "none"}, "notes_on_the_results": {"notes": ["The plasma frequency is 5.05 eV in the ab plane and 1.38 along c, with a root mean square of 4.20. On their own k-mesh, these sums have 0.33 states per eV and atom at the Fermi level.", "The resistivity times λ is 14.7 × 10⁻¹⁶ Ω m² in the ab plane and 134 along c, with a harmonic mean of 20.9."]}, "run_times": {"this_property": ["r²SCAN single point with band energies (10 atoms, 196 k-points, bands at 40 k-points): 17 s on 4 vCPUs (AMD EPYC).", "r²SCAN single point with band energies, 6 runs (10 atoms, 196 k-points): from 14 s (bands at 105 k-points) to 39 s (bands at 228 k-points) on 16 vCPUs, summing to 2.8 min.", "BoltzTraP2, band interpolation and Boltzmann transport, 4 runs (10 atoms, 4 bands): from 4 s (40 irreducible k-points) to 6 s (594 irreducible k-points) on 4 vCPUs (AMD EPYC), summing to 20 s.", "Together these used 46 vCPU-minutes."]}}